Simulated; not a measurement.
{"film": "amorphous Ga–Zn oxide (Ga:Zn = 2:1)", "defect": "an oxygen vacancy", "method": "Plane-wave PAW DFT in VASP 6.6.1, with the potentials In_d, Ga_d_GW, Zn, O and H, at 450 eV, in a periodic amorphous cell of about 72 metal atoms, made self-consistent at the one k-point (¼, ¼, ¼). Each run begins with a rough one in PBEsol, which in a charged cell gives a BRMIX warning, as it starts from neutral atoms. Every run is a single point at a structure that r²SCAN relaxed in our DFT code, in a cell that a learned potential had quenched. A defect's structure is a minimum from a search about one site. It needn't be the lowest there, nor its charge the stable one. The cell has one defect for about 100 O, and a uniform background cancels any charge. Its O are matched to the perfect film's by the least movement, which also names any vacant site, and a distance from the defect is from the nearest of that site and its H. r²SCAN and LAK are meta-GGAs, and HSE06 is a screened hybrid. A quadrupole coupling, as NMR sees it, is C_Q = eQV_zz/h, where V_zz is the largest principal value in size of the electric field gradient at the nucleus, with the atoms at rest and no spin. η is that tensor's asymmetry, from 0 to 1, and near 1 the sign of C_Q means little. Q is 2.85783 for ²H, −25.58 for ¹⁷O, 772 for ¹¹⁵In, 107 for ⁷¹Ga and 122 for ⁶⁷Zn, in mb (Pyykkö, Mol. Phys. 116, 1328, 2018), the last good to 8%. The cores are frozen, so their polarisation is left out. The atoms described are any H, any hydroxyl's O, the nearest metal to any H on metal and, where electrons are trapped, the nearby metal or pair of metals whose spheres gain most s electrons in r²SCAN. Beside an H, those must also match the metals that hold the electrons in our DFT code. If that leaves no O or no metal, the most changed one is added, which is that within 4 Å whose 1s level the defect moves most, up or down. In, Ga and Zn count as bonded to O within 2.65, 2.35 and 2.5 Å, and to H within 2.45, 2.2 and 2.25, and H to O within 1.3.", "film's_making": "The film is modelled by 8 cubic, periodic and stoichiometric cells of 168 atoms, with no surface and no hydrogen of their own. A learned potential cooled each from a melt, at 10 K/ps from 1,900 to 700 K, at no pressure. r²SCAN relaxed the cells to zero pressure, though a cube keeps a shear stress of about 1 GPa, and aged them: it put a vacancy (neutral, and +2) or a proton at each O, or a hydride beside each metal atom, relaxed, undid that and relaxed again, and kept any form that was over 0.04 eV lower with no O–O or metal–metal bond. A wider search can still find lower ones. A sputtered or ALD film isn't made so, and its structure may differ.", "known_errors": "Against PySCF's r²SCAN with all electrons in 11 small molecules, the gradients at In, Ga and Zn were on average 10 to 12% too small with the usual potentials, and 2 to 4% with semicore ones, which free the next s and p shells. With either they were about 4% too small at O, and 3% too large at H. In four cells of amorphous InGaZnO₄, semicore potentials raised In's by 10%, Ga's by 9% and Zn's by 4%. No value here is corrected for that. In five defects' cells with the usual potentials, a cutoff of 600 eV or four k-points moved an element's in r²SCAN by under 1% on average. No larger cell was tried, and no second code has repeated a film.", "lab_check": "Against seven measured couplings of Zn, Ga and O in crystalline oxides and hydroxides, r²SCAN's median miss was 20%, which misses our bar of 15%, LAK's 20% and HSE06's 18%. r²SCAN's were 20 to 26% too small at three Ga, 43% at the one Zn, and up to 17% too large at three O. With semicore potentials, which we tried afterwards, its median miss was 18%. We found none at In or H, or in a film.", "series": "Quadrupole couplings: oxygen vacancies in amorphous Ga–Zn oxide (Ga:Zn = 2:1)", "cell": {"name": "cell 5, site 133", "atoms_with_no_defect": "Ga48 Zn24 O96", "side_Å": 12.79, "film's_density_g/cm³": 5.08}, "charge": "+2", "metals_about_the_vacant_site_in_the_perfect_film": "Ga3", "atoms_within_4_Å_of_the_defect_or_described_below,_by_their_numbers_in_this_cell,_xyz_in_Å": "the vacant site: 0.00 0.00 0.00; Ga 25: -1.64 0.42 1.87; O 159: -0.74 1.99 1.61; O 95: -2.77 -0.50 0.81; O 141: -2.08 -0.76 -1.93; O 82: 2.70 -1.19 0.08; O 79: -0.68 -0.79 2.86; Ga 23: 2.41 -1.13 1.89; Zn 56: -3.16 0.41 -0.85; O 129: 1.17 -2.52 1.82; Zn 68: 0.61 3.20 0.88; O 161: 1.86 0.32 2.86; O 142: -0.81 1.87 -2.84; O 94: 2.46 2.35 0.87; Ga 5: -0.59 -2.59 2.34; Zn 59: 1.86 -3.05 0.06; O 101: -2.71 2.24 -0.78; Ga 16: -1.50 0.26 -3.35; O 111: 3.08 0.81 -1.94; O 80: 0.30 3.66 -0.93; O 126: 0.98 -3.39 -1.57; Zn 62: 1.14 -2.08 -3.15; O 98: 0.27 -0.51 -3.92; Ga 40: -1.34 3.32 -1.73", "about_this_form": ["The film doesn't go back once this defect is undone, so its changes include a lasting rearrangement."], "nuclei": [{"nucleus": "¹⁷O of atom 98", "is": "the most changed O within 4 Å", "neighbours_(and_how_many_O_each_metal_has)": "Zn at 1.95 Å (4 O), Ga at 2.02 Å (4 O), Zn at 2.05 Å (4 O), Zn at 2.12 Å (4 O)", "from_the_defect_Å": 3.97, "in_the_perfect_film": "Ga at 1.81 Å (4 O), Zn at 1.84 Å (4 O), Zn at 1.95 Å (4 O)", "moved_from_there_Å": 1.08, "in_the_perfect_film_in_r²SCAN": {"C_Q_MHz": 4.51, "η": 0.42}, "C_Q_MHz": {"r²SCAN": -3.96, "LAK": -3.77, "HSE06": -4.11}, "η": {"r²SCAN": 0.44, "LAK": 0.48, "HSE06": 0.42}}, {"nucleus": "⁶⁷Zn of atom 62", "is": "the most changed metal within 4 Å", "neighbours": "O at 1.95, 1.97, 2.06 and 2.12 Å; nearest metal Ga at 2.84 Å", "from_the_defect_Å": 3.94, "in_the_perfect_film": "O at 1.84, 1.93, 2.03 and 2.07 Å; nearest metal Ga at 2.75 Å", "moved_from_there_Å": 0.35, "in_the_perfect_film_in_r²SCAN": {"C_Q_MHz": -30.6, "η": 0.29}, "C_Q_MHz": {"r²SCAN": -20.4, "LAK": -20.7, "HSE06": -21.4}, "η": {"r²SCAN": 0.85, "LAK": 0.86, "HSE06": 0.82}}], "other_atoms_within_4_Å": {"columns": "the atom (and its neighbours), its distance from the defect in Å, C_Q in MHz in the perfect film in r²SCAN, the same here in r²SCAN, LAK and HSE06, and η here in r²SCAN", "rows": ["Ga 25 (4 O) 2.53 -15.9 32.9 32.9 33.9 0.46", "O 159 (Ga2Zn) 2.67 5.46 5.72 5.37 5.92 0.40", "O 95 (Ga2Zn) 2.93 5.28 4.75 4.42 4.89 0.59", "O 141 (Ga2Zn, was Ga2Zn2) 2.94 3.63 4.12 3.80 4.25 0.70", "O 82 (Ga2Zn) 2.95 -5.16 -5.41 -5.12 -5.59 0.91", "O 79 (Ga3) 3.04 4.32 5.07 4.79 5.22 0.18", "Ga 23 (4 O) 3.27 -12.5 -19.8 -19.9 -20.7 0.88", "Zn 56 (4 O) 3.30 -12.6 -16.8 -17.0 -17.5 0.71", "O 129 (Ga2Zn) 3.32 4.55 -5.47 -5.22 -5.65 0.82", "Zn 68 (4 O) 3.37 -15.5 -15.2 -15.3 -15.7 0.90", "O 161 (Ga3) 3.43 6.11 6.90 6.49 7.08 0.24", "O 142 (Ga3, was Ga3Zn) 3.50 4.91 4.52 4.12 4.71 0.62", "O 94 (Ga2Zn) 3.51 4.71 6.02 5.53 6.22 0.61", "Ga 5 (4 O) 3.54 22.6 -20.2 -20.1 -20.9 0.09", "Zn 59 (4 O) 3.58 22.8 -21.7 -22.0 -22.7 0.70", "O 101 (Ga2Zn) 3.60 4.68 4.46 4.07 4.67 0.22", "Ga 16 (4 O) 3.68 10.3 19.7 19.8 20.1 0.90", "O 111 (Ga2Zn) 3.73 5.63 6.09 5.64 6.30 0.41", "O 80 (GaZn2) 3.79 5.55 5.47 5.02 5.69 0.30", "O 126 (GaZn3) 3.86 1.29 0.66 0.71 -0.74 1.00", "Ga 40 (5 O) 3.98 17.6 20.9 21.1 21.5 0.38"]}, "run_times": ["r²SCAN ground state, with core levels and field gradients, in VASP, 2 runs (167 to 168 atoms): 333 to 681 s each on 16 vCPUs (AMD EPYC).", "LAK ground state, with core levels and field gradients, in VASP (167 atoms): 705 s on 16 vCPUs (AMD EPYC).", "HSE06 ground state, with core levels and field gradients, in VASP (167 atoms): 4,011 s on 16 vCPUs (AMD EPYC)."]}